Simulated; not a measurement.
{"formula": "RbMgMnCl6", "space_group": "C2", "property": "band gap", "method": {"name": "HSE06, without phonons or spin–orbit coupling", "program": "dft", "known_error": "In our tests on 44 magnetic insulators of 3d metals, HSE06 missed the measured gap, mostly an edge of absorption, by 0.7 eV on average, and was usually too wide."}, "notes": ["The least direct gap is taken within one spin.", "HSE06's band edges were sought on its k-mesh, at points where the ground state's bands lie at or near their edges, and where its own levels pointed to a narrower gap. So a place that symmetry doesn't fix is usually taken from those bands, and is only rough.", "Coordinates of k are in the reciprocal axes of the conventional cell.", "The remaining notes are on the crystal's structure and ground state.", "r²SCAN+U+rVV10 can choose the wrong magnetic order, or give one to a crystal that really has none."], "caution": "The crystal's structure or ground state is in some doubt; see the notes after the results.", "structure": {"cell": {"a": 6.524, "b": 10.646, "c": 7.269, "beta": 92.59}, "sites": [["Rb", "2a", 0, 0, 0], ["Mg", "2b", 0, 0.6712, 0.5], ["Mn", "2b", 0, 0.3265, 0.5], ["Cl", "4c", 0.131, 0.4854, 0.6881], ["Cl", "4c", 0.1767, 0.1776, 0.6801], ["Cl", "4c", 0.1896, 0.8093, 0.7087]], "relaxed_in": "r²SCAN+U+rVV10 (U = 1.7 eV on Mn)", "starting_structure": "a calculated one from the Alexandria database"}, "values": {"band_gap_eV": 1.85, "gap_type": "indirect", "valence_top_at": "Γ", "conduction_bottom_at": "near k = (0, 0.69, 0.5)", "least_direct_gap_eV": 1.9, "least_direct_gap_at": "near k = (0.01, 0.6, 0.49)", "sizes_of_the_largest_moments_within_atomic_spheres_μB": {"Mn": 3.75}}, "ground_state": {"method": "r²SCAN+U+rVV10", "program": "dft", "energy_above_hull_meV_per_atom": 48, "band_gap_eV": 0.76, "magnetic_order": "ferromagnetic", "kind_of_order_is_decided_in_this_method": false}, "notes_on_the_results": {"notes": ["Both edges belong to the majority spin.", "The remaining notes are on the crystal's structure and ground state.", "The magnetic order is undecided, since the lowest states are too close to rank with confidence."]}, "run_times": {"this_property": ["HSE06 single point with band energies (9 atoms, 32 k-points, bands at 4 k-points, spin-polarised): 62 s on 16 vCPUs (Intel Xeon)."]}}